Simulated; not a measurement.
{"molecule": "OsMe3", "what": "The cross section and rate for the ionisation of trimethylosmium by electrons, with its polarisability, in the gas", "formula": "C3H9Os", "ligands": {"Me": "methyl"}, "about": "Each species is calculated as one molecule in vacuum, in its lowest form found. Molecules are chosen to fill series, and some have never been made.", "series": ["The ions of MMe3, in the gas", "The ions of OsX3, in the gas", "The ions of OsMeₙ, in the gas"], "method": {"structure": "The lowest form found of the neutral, a doublet, from starts that the learned potential OrbMol-v2 proposed. It was relaxed in ωB97X-D3(BJ), in PySCF.", "cross_section": "The binary-encounter-Bethe (BEB) model of Kim and Rudd (Phys. Rev. A 50, 3954), a formula with no fitted constant, on the binding and kinetic energies of Hartree–Fock orbitals from PySCF 2.15.1. Those are in def2-TZVP. The level with the largest share (99%) of the orbital that ωB97X-D3(BJ)'s ion lacks is moved to ωB97M-V's vertical ionisation energy, as is any that lies above that, and the others keep Hartree–Fock's energies, which are often too deep. The rates depend strongly on those levels, so they're rougher than the peak. It's the total over all the ions that a collision gives, but leaves out excitation followed by autoionisation. Orbitals of like energies are listed together. Atoms beyond Ne have that basis uncontracted, and SBKJC core potentials, after Huo and Kim (Chem. Phys. Lett. 319, 576). Ionisation from those cores is left out.", "on_G₀W₀'s_levels": "The same sum, on ωB97X-D3(BJ)'s orbitals in that basis, with their binding energies from PySCF's G₀W₀ (density-fitted, by analytic continuation), and with no level moved. Each estimates a band of the photoelectron spectrum, without spin–orbit coupling, though beyond about 20 eV a real band often breaks up into satellites. Levels that DFT puts deeper than 40 eV only keep DFT's energies, and are marked so. A level's make-up is Löwdin's, in the free atoms' orbitals. Each spin has levels of its own, which only roughly stand for the ion's multiplets.", "dipole_and_polarisability": "ωB97M-V without its VV10 term, in PySCF, with all electrons in x2c-TZVPPall and diffuse functions. The polarisability is the electronic part alone, from the dipole in small static fields."}, "checks_against_measurements": ["On 1 measured peak cross section of a transition metal's compound, BEB on Hartree–Fock's levels is off by 0.30 Å² (2.0%), but that is too few to judge. BEB on G₀W₀'s levels is off by 9.7%.", "The rates, and the cross sections away from the peak, aren't checked.", "On 23 measured first photoelectron bands of transition metals' compounds (mostly closed shells), G₀W₀ is off by a mean of 0.25 eV (2.6%) and at most 0.7 eV, which passes the limit of 5% that was set beforehand. Their deeper levels aren't checked.", "On 16 measured polarisabilities (of hydrides, halides, three metallocenes and OsO4), ωB97M-V is off by a mean of 0.31 Å³ (3.6%), which passes the limit of 6% that was set beforehand, as do its trends. It had no case like this one, so this counts as unchecked."], "vertical_ionisation_energy_eV": {"ωB97M-V": 7.25, "PBE0-D3(BJ)": 7.15, "r²SCAN-D4": 7.04, "B2GP-PLYP-D3(BJ)": 7.24, "CCSD(T)": 7.28}, "Hartree–Fock_orbitals_[binding_eV,kinetic_eV,electrons]": [[9.0, 52.5, 2, "moved to the ionisation energy"], [9.6, 52.0, 2], [10.0, 40.7, 1], [11.7, 38.3, 4], [12.1, 29.2, 1], [12.1, 33.5, 1], [14.3, 26.0, 2], [14.7, 25.2, 5], [15.2, 26.3, 5], [24.7, 33.7, 5], [25.0, 32.5, 1], [60.5, 56.4, 3], [62.2, 55.9, 3], [106.3, 42.5, 2], [304.9, 436.0, 6]], "BEB_cross_section_Å²": {"8 eV": 0.147, "10 eV": 0.597, "12 eV": 1.34, "15 eV": 3.06, "20 eV": 6.83, "30 eV": 11.7, "50 eV": 15.4, "70 eV": 16.1, "100 eV": 15.5, "200 eV": 12.2, "500 eV": 7.09, "1000 eV": 4.28}, "its_peak": {"eV": 70, "Å²": 16.1}, "BEB_rate_coefficient_for_Maxwellian_electrons_m³_per_s": {"kT = 2 eV": {"value": 8.3e-16, "with_the_methods'_highest_and_lowest_ionisation_energies": [8.2e-16, 9.1e-16]}, "kT = 3 eV": {"value": 5e-15, "with_the_methods'_highest_and_lowest_ionisation_energies": [4.9e-15, 5.2e-15]}, "kT = 5 eV": {"value": 2.7e-14, "with_the_methods'_highest_and_lowest_ionisation_energies": [2.6e-14, 2.7e-14]}, "kT = 10 eV": {"value": 1.2e-13, "with_the_methods'_highest_and_lowest_ionisation_energies": [1.2e-13, 1.2e-13]}}, "on_G₀W₀'s_levels": {"G₀W₀_levels_[binding_eV,kinetic_eV,electrons,make-up]": [[7.1, 51.1, 2, "87% Os 5d"], [7.6, 51.2, 2, "86% Os 5d"], [8.3, 43.3, 1, "73% Os 5d"], [10.8, 39.9, 4, "55% C 2p, 36% Os 5d"], [11.3, 30.1, 2, "68% C 2p"], [13.5, 26.7, 2, "58% C 2p, 39% H 1s"], [13.8, 26.0, 5, "57% C 2p, 36% H 1s"], [14.1, 26.1, 5, "54% C 2p, 32% H 1s"], [21.7, 34.5, 6, "53% C 2s, 40% H 1s"], [54.5, 56.6, 3, "98% Os 5p", "DFT's"], [55.2, 56.4, 3, "98% Os 5p", "DFT's"], [95.4, 43.4, 2, "96% Os 5s", "DFT's"], [279.1, 435.6, 6, "99% C 1s", "DFT's"]], "BEB_cross_section_Å²": {"8 eV": 0.263, "10 eV": 1.21, "12 eV": 2.41, "15 eV": 4.82, "20 eV": 9.11, "30 eV": 14.5, "50 eV": 18.3, "70 eV": 18.7, "100 eV": 17.9, "200 eV": 13.8, "500 eV": 7.98, "1000 eV": 4.8}, "its_peak": {"eV": 66, "Å²": 18.8}, "BEB_rate_coefficient_for_Maxwellian_electrons_m³_per_s": {"kT = 2 eV": 1.4e-15, "kT = 3 eV": 7.7e-15, "kT = 5 eV": 3.7e-14, "kT = 10 eV": 1.6e-13}, "agreement": "Its first level, at 7.12 eV, is 1% below ωB97M-V's vertical ionisation energy without its spin–orbit shift. Its peak is 17% above that on Hartree–Fock's levels, and its rate at kT = 3 eV is 56% above theirs."}, "in_ωB97M-V": {"dipole_moment_D": 0.56, "mean_polarisability_Å³": 12.9}, "atoms_in_ωB97X-D3(BJ)_Å": "Os 0.000 0.000 0.000; C 0.108 -1.276 1.553; H -0.012 -2.331 1.245; H 1.087 -1.165 2.062; H -0.681 -1.032 2.294; C 1.480 -0.341 -1.321; H 2.463 -0.222 -0.820; H 1.432 0.406 -2.139; H 1.430 -1.353 -1.764; C -1.804 -0.091 -0.889; H -2.596 0.154 -0.152; H -1.860 0.663 -1.700; H -2.017 -1.087 -1.318", "run_times": ["ωB97X-D3(BJ) relaxations of a neutral species, with its vibrations, and its single points in four functionals and with spin–orbit coupling, and its ions at that structure, its Hartree–Fock orbitals and its dipole in small fields, in PySCF (13 atoms): 1,030 s on 8 vCPUs (AMD EPYC).", "ωB97X-D3(BJ) single points of a neutral and its cation, with the neutral's Hartree–Fock orbitals and G0W0 levels, in PySCF (13 atoms): 80 s on 4 vCPUs (AMD EPYC)."]}